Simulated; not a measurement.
{"formula": "Ba2GeAs2", "space_group": "P2_1/c", "property": "dielectric response", "method": {"name": "r²SCAN perturbation theory for the field, and r²SCAN+rVV10 finite displacements for the vibrations, at 0 K", "program": "dft", "known_error": "In our tests against measurements, in r²SCAN, electronic permittivities of main-group and closed-shell compounds were typically 4% too high (65 crystals), and static ones under 20 were 4% off (85, mostly measured at room temperature)."}, "notes": ["In our tests on crystals that have gaps under 1.5 eV and no Pb or Bi, the electronic permittivity was up to 40% off.", "The indices and the reflectance, at normal incidence, hold well below the gap and above the vibrations, and the polarisability is by Clausius and Mossotti's relation. A single permittivity is a mean over directions, and the single index and the reflectance follow from the mean electronic permittivity. The principal indices are listed lowest first, and the birefringence is their spread.", "Tensors have x along a and y in the plane of a and b, and a Born tensor is that of the atom at its site's listed position, with a row for each direction of the field. An element's sites are numbered in the structure's order.", "The listed frequencies are harmonic, at Γ and transverse, with each degenerate set given once. Stability away from Γ wasn't calculated."], "caution": "Some of these results are doubtful; see the notes after them.", "structure": {"cell": {"a": 8.743, "b": 9.69, "c": 7.662, "beta": 106.04}, "sites": [["Ba", "4e", 0.0034, 0.1418, 0.2577], ["Ba", "4e", 0.4824, 0.6625, 0.1022], ["Ge", "4e", 0.3604, 0.0318, 0.9756], ["As", "4e", 0.2363, 0.6003, 0.6637], ["As", "4e", 0.2436, 0.099, 0.6671]], "relaxed_in": "r²SCAN+rVV10", "starting_structure": "a calculated one from the Materials Project"}, "values": {"static_permittivity": 16.8, "electronic_permittivity": 10.2, "ionic_permittivity": 6.66, "refractive_index": 3.19, "principal_refractive_indices": [3.03, 3.223, 3.3], "birefringence": 0.27, "reflectance_below_the_gap": 0.273, "electronic_polarisability_Å3_per_formula_unit": 28.0, "static_permittivity_tensor": [[18.4, 0, 0.9], [0, 14.9, 0], [0.9, 0, 17.2]], "electronic_permittivity_tensor": [[10.4, 0, 0.1], [0, 9.18, 0], [0.1, 0, 10.9]], "born_charges_e": [{"site": "Ba1", "mean": 3.05, "tensor": [[3.94, -0.34, 0.7], [-0.06, 2.43, 0.04], [0.56, 0.71, 2.77]]}, {"site": "Ba2", "mean": 1.66, "tensor": [[0.66, 0, -0.42], [-0.1, 2.47, 0.16], [-0.12, -0.25, 1.85]]}, {"site": "Ge", "mean": 0.94, "tensor": [[1.07, 0.58, -0.07], [-0.08, 0.04, -1.23], [-0.25, -0.99, 1.71]]}, {"site": "As1", "mean": -2.81, "tensor": [[-3.13, 0.77, 0.51], [0.29, -2.51, -0.25], [0.21, -0.15, -2.8]]}, {"site": "As2", "mean": -2.84, "tensor": [[-2.54, 0.08, -0.73], [0.07, -2.44, 0.81], [-0.4, 0.27, -3.53]]}], "infrared_active_frequencies_cm-1": [52, 60, 61, 65, 68, 74, 76, 82, 86, 95, 101, 103, 106, 108, 110, 115, 116, 120, 121, 133, 136, 138, 146, 214, 217, 269, 272], "permittivity_that_each_adds": [0.0, 0.0, 0.02, 0.51, 0.11, 0.08, 0.01, 0.05, 0.02, 0.14, 1.07, 0.06, 0.09, 0.26, 0.23, 0.8, 1.24, 0.01, 0.73, 0.33, 0.12, 0.08, 0.02, 0.01, 0.26, 0.09, 0.3], "other_optical_frequencies_cm-1": [53, 55, 64, 68, 72, 76, 80, 82, 86, 94, 95, 96, 102, 103, 107, 109, 110, 114, 119, 125, 129, 132, 145, 147, 177, 177, 268, 268, 270, 273], "highest_polar_longitudinal_frequency_cm-1": 284}, "ground_state": {"method": "r²SCAN+rVV10", "program": "dft", "energy_above_hull_meV_per_atom": 0, "magnetic_order": "none"}, "notes_on_the_results": {"notes": ["The least direct gap is only 0.91 eV in r²SCAN+rVV10, whose gaps are usually too narrow, so the electronic permittivity and the figures that grow with it may be too large. In our tests r²SCAN's ε∞ was 7% above measurement in GaAs, but 29% in Cu₂O, whose band edge has d states.", "Of the 6.66 that the ions add to the mean permittivity, 1.24 comes from the vibration at 116 cm⁻¹ (kinetic energy 49% Ba and 47% As), 1.07 from that at 101 cm⁻¹ (75% Ba and 21% Ge) and 0.80 from that at 115 cm⁻¹ (61% As and 37% Ba). The lowest vibration that adds 0.1 or more is at 65 cm⁻¹ (67% Ba and 24% As), and adds 0.51. The polar vibrations' mean frequency, weighted by what each adds and taken over inverse squares, is 106 cm⁻¹.", "The lowest optical vibration's kinetic energy is 49% Ba, 34% As and 17% Ge, and the highest one's 69% Ge and 30% As.", "The structure's symmetry forbids piezoelectricity.", "The remaining notes are on the crystal's structure and ground state.", "At its size, the gap in r²SCAN+rVV10 is typically 20 to 40% too narrow, by our tests, and can be under half the real one."]}, "run_times": {"this_property": ["r²SCAN+rVV10 finite-difference Γ-point phonons with their ground state (20 atoms, 40 k-points): 3.9 min on 16 vCPUs (AMD EPYC).", "r²SCAN DFPT permittivity and Born charges with their ground state (20 atoms, 40 k-points, further k-points of its own for the field's response): 8 s on one H100 GPU.", "Together these used 62 vCPU-minutes and 8 s of an H100."]}}